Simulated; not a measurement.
{"formula": "YRh4ZnAl2", "space_group": "P4/mmm", "property": "plasma frequency and Fermi velocity", "method": {"name": "r²SCAN", "program": "The DFT code and BoltzTraP2 26.3.1", "known_error": "In our tests on 28 metals, its plasma frequencies missed the measured ones by 13% in the median and were mostly too high, most of all in the magnets Fe and FeSn, at 1.7 and 2.6 times the measured."}, "notes": ["BoltzTraP2 interpolated the bands from 168 irreducible k-points. The sums over the Fermi surface are at 300 K, without spin–orbit coupling. The plasma frequency is Drude's, unscreened. All electrons are taken to have one mean free path λ, which isn't calculated. Correlations that make electrons heavier are left out."], "values": {"plasma_frequency_eV": 3.82, "rms_fermi_velocity_1e5_m_per_s": 6.7, "resistivity_times_mean_free_path_1e-16_ohm_m2": 25.4, "lowest_plasma_frequency_eV": 3.76, "highest_plasma_frequency_eV": 3.95, "resistivity_times_mean_free_path_along_best_axis_1e-16_ohm_m2": 24.1, "resistivity_times_mean_free_path_along_worst_axis_1e-16_ohm_m2": 26.1}, "structure": {"cell": {"a": 4.351, "c": 6.26}, "sites": [["Y", "1a", 0, 0, 0], ["Rh", "4i", 0, 0.5, 0.2692], ["Zn", "1d", 0.5, 0.5, 0.5], ["Al", "1b", 0, 0, 0.5], ["Al", "1c", 0.5, 0.5, 0]], "relaxed_in": "r²SCAN", "starting_structure": "a calculated one from the Open Quantum Materials Database"}, "ground_state": {"method": "r²SCAN", "program": "dft", "energy_above_hull_meV_per_atom": 78, "magnetic_order": "none"}, "notes_on_the_results": {"notes": ["The plasma frequency is 3.76 eV in the ab plane and 3.95 along c, with a root mean square of 3.82. On their own k-mesh, these sums have 0.19 states per eV and atom at the Fermi level.", "The resistivity times λ is 26.1 × 10⁻¹⁶ Ω m² in the ab plane and 24.1 along c, with a harmonic mean of 25.4."]}, "run_times": {"this_property": ["r²SCAN single point with band energies, 2 runs (8 atoms, 392 k-points): 14 s (bands at 75 k-points) and 26 s (bands at 168 k-points) on 4 vCPUs (AMD EPYC).", "r²SCAN single point with band energies (8 atoms, 392 k-points, bands at 320 k-points): 8 s on 16 vCPUs (AMD EPYC).", "BoltzTraP2, band interpolation and Boltzmann transport, 2 runs (8 atoms, 7 bands): 9 s (168 irreducible k-points) and 11 s (75 irreducible k-points) on 4 vCPUs (AMD EPYC).", "Together these used 6.1 vCPU-minutes."]}}